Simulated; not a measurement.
{"material": "amorphous Sn₃₄In₃₁Zn₃₀Hf₅ oxide", "family": "amorphous oxide semiconductors", "design": {"base": "Sn", "second": "Zn", "second_percent": 30, "third": "Hf", "third_percent": 5, "fourth": "In", "fourth_percent": 31}, "nominal_atomic_percent": {"Hf": 1.96, "In": 12.18, "O": 60.71, "Sn": 13.36, "Zn": 11.79}, "method": "One cell of this glass, which learned potentials quenched from the melt and DFT then relaxed. One cell's values scatter about the glass's. Springs kept the hot anions from pairing. So fast a quench leaves more disorder than a real glass has, and the composition may really crystallise or unmix. VASP then calculated the cells in r²SCAN+rVV10 at one k-point, without spin. A cell counts as relaxed if no force is over 0.15 eV/Å. A learned potential proposes how the ions follow a strain or a field, and directions in which it slides are pinned. That can leave one cell's modulus a fifth too high. The moduli are Voigt's averages, an upper bound. Neighbours are counted within 1.32 times the cation's usual distance to its three nearest anions, and their means are over the cations. The mean bond length averages each kind of bond's median. The formation energy is from the elements' crystals and molecules, whose runs had their own cutoff and k-meshes, with no correction. The electrons' responses are plain r²SCAN's. The spectrum is of independent electrons on a finer mesh, with the empty bands raised by HSE06's shift. Tauc's line is fitted where α is 30,000 to 200,000 per cm, and no gap is given where it ends well below the cells' lowest transitions. The index is at 633 nm, from ε∞ in a finite field, with that spectrum's dispersion.", "check_against_measurements": {"summary": "Against measurements on dense films and bulk glasses of oxides and oxynitrides, this method's mean error, and its root-mean-square error in a change, were: density 1% low and 5% (45 cases); Young's modulus 18% low and 21% (29 cases); index 1% high and 3% (34 cases); dielectric constant κ 3% low and 37% (76 cases); Tauc gap 13% low and 23% (31 cases, and 1 with no value). Over amorphous materials of all sorts, they were 1% high and 2% for 50 bond lengths, and 1% high and 13% for 53 coordination numbers. No formation energy or thermal conductivity was compared.", "properties": {"density": {"bar": "met", "least_change_taken_as_resolved": "12%"}, "Young's modulus": {"bar": "missed, with an error in a change of 21% (23% among films), against a bar of 11% and 64% for predicting no change", "least_change_taken_as_resolved": "26%"}, "refractive index": {"bar": "missed, with an error in a change of 4.1% among films, against a bar of 3.5% and 19% for predicting no change", "least_change_taken_as_resolved": "7%"}, "dielectric constant κ": {"bar": "missed, with an error in a change of 37% (45% among films), against a bar of 15% and 90% for predicting no change", "least_change_taken_as_resolved": "57%"}, "mean bond length": {"bar": "missed, with an error in a change of 2.7% among films, against a bar of 2% and 22% for predicting no change", "least_change_taken_as_resolved": "4%"}, "mean coordination number": {"bar": "missed, with an error in a change of 13% (15% among films), against a bar of 10% and 69% for predicting no change", "least_change_taken_as_resolved": "17%"}}}, "atoms_in_the_cell": {"Hf": 2, "In": 12, "O": 60, "Sn": 13, "Zn": 12}, "density_g_per_cm3": 6.818, "youngs_modulus_gpa": 118.593, "mean_coordination": 5.41, "mean_bond_length_angstrom": 2.081, "formation_energy_ev_per_atom": -1.856, "bulk_modulus_gpa": 112.352, "shear_modulus_gpa": 44.783, "failures": [], "structure_from_the_learned_potential": {"cubic_cell_side_angstrom": 10.699, "positions_angstrom": {"Hf": [[1.96, 3.629, 7.156], [4.158, 0.561, 7.809]], "In": [[7.196, 9.65, 2.34], [3.117, 6.76, 7.218], [5.365, 8.413, 9.678], [7.585, 9.446, 7.362], [10.297, 7.54, 3.357], [4.473, 3.365, 9.704], [5.718, 6.117, 1.624], [10.414, 7.354, 7.505], [6.641, 2.888, 7.394], [9.515, 10.379, 4.887], [1.169, 1.647, 9.894], [1.592, 5.391, 4.504]], "O": [[7.487, 5.175, 1.232], [0.716, 9.538, 4.344], [5.473, 9.808, 7.037], [8.087, 1.912, 8.949], [3.076, 9.31, 2.177], [4.964, 1.994, 6.459], [3.167, 2.123, 0.349], [4.214, 3.208, 3.485], [5.982, 8.612, 3.846], [1.594, 10.625, 0.44], [6.389, 4.267, 9.033], [3.66, 5.679, 2.283], [7.102, 6.963, 9.603], [1.348, 3.915, 2.951], [7.461, 7.759, 1.562], [1.965, 7.43, 10.573], [0.034, 0.991, 6.042], [10.08, 6.222, 1.698], [0.347, 6.91, 5.401], [5.485, 1.616, 9.077], [3.208, 4.516, 8.621], [6.973, 9.718, 9.314], [6.989, 7.583, 6.48], [2.639, 1.843, 8.243], [8.76, 5.887, 4.326], [8.07, 0.573, 3.438], [9.586, 9.155, 6.814], [3.97, 10.092, 9.58], [9.357, 3.439, 2.709], [10.688, 9.002, 1.806], [6.114, 5.829, 3.68], [3.626, 7.799, 5.387], [8.823, 5.802, 7.522], [2.28, 2.531, 5.481], [3.057, 5.069, 5.95], [4.675, 7.636, 0.747], [7.341, 2.34, 0.929], [8.618, 8.646, 3.992], [6.74, 3.142, 3.989], [6.166, 4.775, 6.42], [0.264, 3.022, 8.29], [7.968, 0.552, 6.319], [5.308, 0.417, 4.204], [2.78, 1.033, 2.824], [1.656, 7.062, 3.217], [1.712, 4.416, 0.399], [9.902, 7.74, 9.656], [3.235, 10.649, 5.931], [8.55, 3.113, 6.575], [10.639, 1.081, 3.201], [10.65, 0.355, 8.726], [5.654, 0.121, 1.099], [10.479, 2.362, 0.602], [1.069, 5.679, 7.967], [0.351, 4.063, 5.678], [4.962, 3.939, 0.952], [9.437, 4.823, 10.331], [1.652, 8.432, 7.396], [4.846, 6.972, 8.271], [8.464, 10.673, 0.833]], "Sn": [[9.106, 1.569, 1.93], [4.756, 9.402, 5.21], [10.615, 4.295, 1.351], [2.835, 7.384, 1.638], [9.54, 1.636, 7.543], [1.257, 10.353, 2.576], [6.69, 6.032, 7.873], [3.074, 3.747, 1.84], [8.659, 6.76, 0.255], [3.717, 1.558, 4.621], [3.639, 0.122, 0.818], [7.033, 0.76, 10.286], [7.27, 7.214, 4.541]], "Zn": [[7.862, 4.569, 3.164], [0.821, 10.178, 7.227], [7.682, 3.876, 10.449], [10.035, 4.674, 8.54], [1.961, 5.731, 9.715], [5.954, 2.786, 2.265], [5.216, 4.455, 4.776], [0.484, 8.814, 10.626], [9.241, 4.77, 5.827], [6.952, 1.431, 4.838], [1.77, 8.328, 5.3], [0.525, 2.444, 4.517]]}}, "structure_relaxed_by_dft": {"cubic_cell_side_angstrom": 10.695, "positions_angstrom": {"Hf": [[1.956, 3.622, 7.152], [4.162, 0.561, 7.815]], "In": [[7.196, 9.645, 2.338], [3.125, 6.735, 7.214], [5.362, 8.41, 9.68], [7.588, 9.446, 7.362], [10.284, 7.529, 3.36], [4.485, 3.384, 9.695], [5.712, 6.106, 1.634], [10.423, 7.354, 7.498], [6.647, 2.894, 7.374], [9.511, 10.377, 4.887], [1.169, 1.644, 9.887], [1.598, 5.381, 4.492]], "O": [[7.488, 5.17, 1.242], [0.724, 9.541, 4.35], [5.474, 9.807, 7.036], [8.095, 1.907, 8.956], [3.08, 9.306, 2.188], [4.964, 1.996, 6.458], [3.177, 2.121, 0.35], [4.2, 3.205, 3.484], [5.975, 8.615, 3.841], [1.59, 10.618, 0.438], [6.403, 4.27, 9.025], [3.643, 5.668, 2.282], [7.099, 6.966, 9.611], [1.341, 3.903, 2.944], [7.469, 7.75, 1.576], [1.948, 7.433, 10.575], [0.03, 0.998, 6.033], [10.094, 6.219, 1.697], [0.345, 6.897, 5.401], [5.487, 1.625, 9.069], [3.207, 4.521, 8.604], [6.963, 9.721, 9.309], [6.986, 7.584, 6.474], [2.637, 1.841, 8.233], [8.759, 5.893, 4.312], [8.064, 0.577, 3.432], [9.583, 9.15, 6.806], [3.97, 10.102, 9.577], [9.352, 3.43, 2.71], [10.683, 8.992, 1.81], [6.09, 5.829, 3.691], [3.638, 7.779, 5.387], [8.818, 5.82, 7.519], [2.272, 2.525, 5.48], [3.087, 5.051, 5.922], [4.673, 7.629, 0.75], [7.331, 2.334, 0.934], [8.612, 8.649, 3.997], [6.725, 3.148, 4.013], [6.156, 4.783, 6.423], [0.273, 3.016, 8.292], [7.957, 0.563, 6.319], [5.295, 0.411, 4.198], [2.775, 1.034, 2.826], [1.66, 7.068, 3.225], [1.713, 4.408, 0.396], [9.897, 7.737, 9.647], [3.226, 10.642, 5.944], [8.568, 3.137, 6.605], [10.635, 1.077, 3.189], [10.658, 0.344, 8.719], [5.653, 0.111, 1.091], [10.469, 2.359, 0.592], [1.072, 5.663, 7.945], [0.366, 4.066, 5.676], [4.964, 3.944, 0.952], [9.437, 4.819, 10.326], [1.667, 8.418, 7.389], [4.852, 6.972, 8.265], [8.468, 10.662, 0.823]], "Sn": [[9.102, 1.565, 1.922], [4.749, 9.394, 5.212], [10.608, 4.287, 1.347], [2.83, 7.38, 1.637], [9.542, 1.632, 7.547], [1.253, 10.345, 2.574], [6.697, 6.039, 7.872], [3.07, 3.734, 1.836], [8.66, 6.756, 0.259], [3.712, 1.557, 4.625], [3.639, 0.126, 0.829], [7.032, 0.762, 10.282], [7.262, 7.213, 4.535]], "Zn": [[7.854, 4.556, 3.185], [0.84, 10.172, 7.205], [7.678, 3.87, 10.451], [10.006, 4.655, 8.523], [1.932, 5.735, 9.705], [5.952, 2.799, 2.283], [5.15, 4.486, 4.8], [0.469, 8.836, 10.61], [9.257, 4.787, 5.822], [6.938, 1.427, 4.83], [1.782, 8.311, 5.277], [0.52, 2.443, 4.503]]}}, "run_times": ["melt and quench on the learned potential PET-MAD-S 1.6 (with VASP's single points, to correct its pressure), 6 runs (97 to 102 atoms): 2,986 to 4,614 s each on 16 vCPUs (AMD EPYC, Intel Xeon).", "r²SCAN+rVV10 relaxation in VASP, 6 runs (97 to 102 atoms): 811 to 2,570 s each on 16 vCPUs (AMD EPYC, Intel Xeon).", "r²SCAN response to a field in VASP, 4 runs (97 to 102 atoms): 1,366 to 4,838 s each on 16 vCPUs (AMD EPYC, Intel Xeon).", "r²SCAN+rVV10 force constants in VASP, 4 runs (97 to 102 atoms): 1,782 to 4,000 s each on 16 vCPUs (AMD EPYC, Intel Xeon).", "r²SCAN+rVV10 elastic constants in VASP, 6 runs (97 to 102 atoms): 2,070 to 3,696 s each on 16 vCPUs (AMD EPYC, Intel Xeon).", "HSE06 levels in VASP, 4 runs (97 to 102 atoms): 241 to 502 s each on 16 vCPUs (AMD EPYC).", "r²SCAN optical spectrum in VASP, 4 runs (97 to 102 atoms): 1,915 to 2,514 s each on 16 vCPUs (AMD EPYC, Intel Xeon)."]}